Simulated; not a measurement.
{"formula": "Na2AuBi", "space_group": "Cmcm", "property": "surface energy and band edges", "of": {"face": "(3 1 0)", "termination": "Bi, with Na at 0.28 Å beneath it as cut"}, "method": {"name": "r²SCAN+rVV10 on a slab, with HSE06 for the band edges that are marked so", "program": "dft", "known_error": "In our tests on ten faces, ionisation energies were on average 0.4 eV off in HSE06 and 0.8 in r²SCAN, and up to 1.1 and 1.7 too low (MgO), and seven faces' affinities 0.3 and 0.4 eV off on average, and up to 0.9 and 1.2; the surface energy is untested."}, "notes": ["The cut breaks 13.9 Na–Bi (3.17 to 3.36 Å) bonds per nm², besides 16.6 Na–Au (3.34 to 3.58 Å) and 5.5 Na–Na (3.36 to 3.40 Å) contacts, for the two new faces together.", "The slab is bare and stoichiometric. A learned potential (PET-OMat) chose its cut and starting positions, from which r²SCAN+rVV10 relaxed it, with its middle held. A reconstruction may have been missed.", "The remaining notes are on the crystal's structure and ground state.", "The ground state's two gaps alone don't show whether spin–orbit coupling has inverted the bands.", "Without spin–orbit coupling, the gap in r²SCAN+rVV10 of a compound of Pb, Bi or Po can be far wider than the real one, as it is in PbTe and Bi₂Te₃.", "With spin–orbit coupling a gap in r²SCAN+rVV10 is usually too narrow, unless the bands are inverted, so it needn't be nearer the real one than the gap without."], "caution": "Some of these results are doubtful; see the notes after them.", "values": {"surface_energy_J_per_m2": 0.5, "ionisation_energy_eV": 3.61, "electron_affinity_eV": 3.12, "ionisation_energy_hse06_eV": 3.75, "electron_affinity_hse06_eV": 3.1, "gap_at_face_eV": 0.49, "tensile_surface_stress_averaged_over_directions_N_per_m": -0.1, "outer_atoms_move_out_from_slab_middle_A": {"Bi": 0.16}}, "structure": {"cell": {"a": 9.35, "b": 7.644, "c": 5.822}, "sites": [["Na", "8g", 0.1798, 0.3265, 0.25], ["Au", "4a", 0, 0, 0], ["Bi", "4c", 0, 0.6913, 0.25]], "relaxed_in": "r²SCAN+rVV10", "starting_structure": "a calculated one from the Materials Project", "slab": {"atoms": 48, "thickness_A": 17.3, "surface_cell": {"a": 5.82, "b": 12.38, "gamma": 90.0}}}, "ground_state": {"method": "r²SCAN+rVV10", "program": "dft", "energy_above_hull_meV_per_atom": 0, "magnetic_order": "none"}, "notes_on_the_results": {"notes": ["The values leave out spin–orbit coupling, which takes the crystal's gap from 0.49 to 0.24 eV, and can move both band edges. If it inverts the bands, the real face may have states that cross the gap.", "Another cut of this face gives 0.45 J/m².", "The remaining notes are on the crystal's structure and ground state.", "Learned potentials relaxed some other structures of this formula and put them higher, and DFT didn't calculate them, so one may still be lower."]}, "run_times": {"this_property": ["The learned potential PET-OMat, first guess at the structure, which DFT may not use (8 atoms): 7 s on 4 vCPUs (AMD EPYC).", "The learned potential PET-OMat, screening and relaxations of candidate slabs, 3 runs (at most 128 atoms): from 58 s (1 face) to 4.6 min (15 faces) on 16 vCPUs (Intel Xeon), summing to 6.7 min.", "r²SCAN+rVV10 relaxation in a fixed cell, 8 runs (cell with vacuum): from 13 s (24 atoms, 12 k-points, 4 steps) to 47 s (48 atoms, 8 k-points, 4 steps) on 16 vCPUs (AMD EPYC), summing to 4.1 min.", "r²SCAN+rVV10 single point, 10 runs (cell with vacuum): from 14 s (24 atoms, 20 k-points) to 30 s (48 atoms, 15 k-points) on 16 vCPUs (AMD EPYC), summing to 3.4 min.", "r²SCAN+rVV10 single point, 5 runs: from 13 s (8 atoms, 160 k-points) to 19 s (24 atoms, 9 k-points, cell with vacuum) on 4 vCPUs (AMD EPYC), summing to 77 s.", "r²SCAN+rVV10 single point with band energies, 4 runs (cell with vacuum): from 30 s (32 atoms, 25 k-points, bands at 22 k-points) to 54 s (48 atoms, 15 k-points, bands at 18 k-points) on 16 vCPUs (AMD EPYC), summing to 2.9 min.", "r²SCAN+rVV10 single point with band energies (8 atoms, 105 k-points, bands at 1 k-point): 10 s on 4 vCPUs (AMD EPYC).", "HSE06 single point with band energies (8 atoms, 105 k-points, bands at 10 k-points): 29 s on 16 vCPUs (AMD EPYC).", "HSE06 single point, 4 runs (cell with vacuum): from 33 s (24 atoms, 9 k-points) to 2.5 min (32 atoms, 6 k-points) on 16 vCPUs (AMD EPYC), summing to 5.5 min.", "Together these used 6.2 vCPU-hours.", "These runs were for 4 cuts of its faces together."]}}